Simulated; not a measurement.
{"formula": "V6MnGa5", "space_group": "Cmmm", "property": "magnetic ground state among collinear orders", "method": {"name": "r²SCAN", "program": "dft", "known_error": "On metals of V to Ni other than oxides and halides in our tests, it told rightly whether a magnet has a net moment or is an antiferromagnet in 82 of 96, made strong magnets' net moments 14% too large on average, and gave moments to 13 of 22 that have no magnetic order. Its competing phases and elements may have used any of our builds. Put on one zero, their energies agreed within 0.13 meV per atom in nine of ten, but about one magnetic run in fifty ended in another state."}, "notes": ["The moments are spins alone, and a site's is that within a sphere whose radius is about 0.4 of its atom's shortest bond.", "A label such as V1 counts that element's sites, in the structure's order.", "Plain r²SCAN's moments in the antiferromagnetic metals that we tested were about right where the measured ones are large, but 1 to 2 μB too high where those are about 2 μB or less. Plain r²SCAN also gives moments, small or large, to many metals that have no magnetic order.", "r²SCAN's large moments on V made several metals' volumes over 5% too large in our tests."], "caution": "Some of these results are doubtful; see the notes after them.", "structure": {"cell": {"a": 3.997, "b": 10.504, "c": 8.063}, "sites": [["V", "4k", 0, 0, 0.2569], ["V", "8n", 0, 0.3364, 0.2507], ["Mn", "2b", 0.5, 0, 0], ["Ga", "2c", 0.5, 0, 0.5], ["Ga", "4i", 0, 0.1593, 0], ["Ga", "4j", 0, 0.1682, 0.5]], "relaxed_in": "r²SCAN", "starting_structure": "a calculated one from the Alexandria database"}, "values": {"magnetic_order": "antiferromagnetic", "kind_of_order_is_decided_in_this_method": true, "net_moment_μB_per_formula_unit": 0.0, "site_moments_μB": {"V1": [1.41, -1.41], "V2": [1.56, -1.56], "Mn": [3.22, -3.22], "Ga2": [0.03, -0.03]}, "list_of_orders": [{"order": "the ground state's order (spins opposed in all of the V1–V2 pairs at 2.64 Å, all of the Mn–V2 pairs at 2.65 Å and all of the V2–V2 pairs at 2.70 Å)", "energy_meV_per_magnetic_atom": -108}, {"order": "parallel spins on Mn with V2 opposed (0.9 μB on V)", "energy_meV_per_magnetic_atom": 0}, {"order": "spins opposed in all of the V1–V2 pairs at 2.64 Å, none of the Mn–V2 pairs at 2.65 Å and all of the V2–V2 pairs at 2.70 Å (1.1 μB on V)", "energy_meV_per_magnetic_atom": 2.0}]}, "ground_state": {"method": "r²SCAN", "program": "dft", "energy_above_hull_meV_per_atom": 12}, "notes_on_the_results": {"notes": ["By their coarse meshes of k-points, the list's energies can be several meV off.", "Spins are opposed in all of the V1–V2 pairs at 2.64 Å and in all of the Mn–V2 pairs at 2.65 Å.", "This is the lowest state found from 41 collinear starts. The list's distances and energies, per V or Mn atom, are from rougher runs with fewer k-points, on one structure close to the final one. With the two compared states relaxed and with the full k-points, this state lies 76 meV per V or Mn atom below the state whose large Mn spins are parallel.", "Parallel spins gain 11.5 meV per V or Mn atom when they are relaxed from the opposed order's symmetrised structure and larger moments. The comparison of the orders is with that state."]}}